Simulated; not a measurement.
{"formula": "MnIrO4", "space_group": "Cmmm", "property": "orbital make-up of the electronic states", "method": {"name": "r²SCAN+U (U = 1.7 eV on Mn), with Löwdin's projections of the states", "program": "our DFT code", "known_error": "In our tests on eleven compounds of Cr to Ni, VASP's U, which acts on other orbitals than our DFT code's, gave the d states 1 to 9 points more of the valence edge, in one made the lowest empty state another band's, and moved the d states' centre up by up to 0.4 eV and the anion's p down by up to 0.6 in the five where those were compared, while another choice of orbitals often changes a share by 10 to 60% of itself."}, "notes": ["Our DFT code projects the states on free atoms' orbitals, made orthogonal by Löwdin's method, and our own script averages over energy, so counts and shares are approximate.", "A shell's centre is the mean energy of the middle 80% of its filled states, over all its element's atoms, and its marks are the means around their 10% and 90% points. Its count includes its share of the bonds, so a formally empty shell has one too.", "What a shell has below the lowest energy that is counted, as in the 2s bands of N, O and F, is left out, so its count can be short.", "Energies are from the Fermi level, and states are counted down to −12 eV. A shell may have gaps between its marks, so its centre is a mean and needn't be a level. Weight in a distant band can pull a mark far out, and the centre too.", "The U lowers the filled states of the shell that it acts on and raises the empty ones, so these figures depend on its size.", "Densities of states are of both spins, and are converged to about 5%, except beside narrow peaks and in dips. Those at the Fermi level are averaged over about 0.1 eV, so beside a steep edge they take in its tail.", "The rest of the states lies in shells that aren't named, such as most elements' outer s, or in no orbital, as between the atoms. Most metals' empty p shells aren't projected on, so their neighbours' counts and shares take in part of that weight.", "These states are calculated without spin–orbit coupling, which would split Ir 5d.", "The remaining notes are on the crystal's structure and ground state.", "The magnetic orders were compared without spin–orbit coupling, which is strong on Ir, and can change which is lowest.", "r²SCAN+U can choose the wrong magnetic order, or give one to a crystal that really has none."], "caution": "The crystal's structure or ground state is in some doubt; see the notes after the results.", "structure": {"cell": {"a": 6.291, "b": 6.27, "c": 3.113}, "sites": [["Mn", "2a", 0, 0, 0], ["Ir", "2c", 0.5, 0, 0.5], ["O", "4h", 0.1954, 0, 0.5], ["O", "4i", 0, 0.3034, 0]], "relaxed_in": "r²SCAN+U (U = 1.7 eV on Mn)", "starting_structure": "a calculated one from the Open Quantum Materials Database"}, "values": {"filled_shells": {"Mn 3d": {"electrons_per_atom": 4.8, "centre_eV": -4.61, "lower_mark_eV": -7.2, "upper_mark_eV": -1.7}, "Ir 5d": {"electrons_per_atom": 6.5, "centre_eV": -4.18, "lower_mark_eV": -7.9, "upper_mark_eV": -0.9}, "O 2p": {"electrons_per_atom": 4.9, "centre_eV": -4.69, "lower_mark_eV": -7.7, "upper_mark_eV": -1.7}}, "states_at_the_fermi_level_per_eV_per_atom": 0.21, "mean_states_per_eV_per_atom_in_ranges_from_the_fermi_level": {"−1.5 to 0 eV": 0.42, "−0.3 to 0 eV": 0.21, "0 to 0.3 eV": 0.2, "0 to 1.5 eV": 0.3}, "shares_at_the_fermi_level_percent": {"O 2p": 46, "Ir 5d": 32, "Mn 3d": 18, "the rest": 4}, "states_at_the_fermi_level_per_eV_per_atom_of_its_element": {"Mn 3d": 0.23, "Ir 5d": 0.4, "O 2p": 0.14}}, "ground_state": {"method": "r²SCAN+U", "program": "our DFT code", "energy_above_hull_meV_per_atom": 11, "magnetic_order": "ferrimagnetic"}, "notes_on_the_results": {"notes": ["Within 1.5 eV of the Fermi level the density of states, per eV and atom and averaged over about 0.1 eV, is highest (0.69) at the lower end of that range. Within 1.5 eV of the Fermi level it is lowest (0.20) at +0.05 eV.", "The remaining notes are on the crystal's structure and ground state.", "The electrons with a U may settle in several states, and this is the lowest that a search found in this cell.", "The crystal comes out as a metal with its U, which suits insulators: a U favours moments, and an order of charges or orbitals that would open a gap can be missed."]}, "run_times": {"this_property": ["Our DFT code, r²SCAN+U single point with density of states (6 atoms, 704 k-points, 4,725-point k-mesh for the density of states, spin-polarised): 31 s on 16 vCPUs (Intel Xeon)."]}}